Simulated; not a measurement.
{"formula": "AgZnGaS3", "space_group": "Cm", "property": "point defect", "of": {"defect": "Zn on Ag's site"}, "method": {"name": "r²SCAN supercell at one k-point, searched from several starting structures in PBEsol, corrected for its size, and set against HSE06's band edges", "program": "VASP 6.6.1, with our DFT code for the band edges and the permittivity, and pydefect 0.10.1 for the correction"}, "notes": ["Charges from +1 to −1 were calculated, in a supercell of 48 atoms whose images lie 9.5 Å apart. There, at one mean-value k-point, away from Γ, VASP relaxed twelve defect structures with PBEsol, and then, with r²SCAN, the best at each charge that the defect held. A relaxation stops, often at its first step in the second functional, once it is predicted to gain under 4 meV more in the first or 8 meV in the second, and that gain is counted. One that runs out of steps may have up to 50 meV left. The size correction (after Kumagai and Oba) uses a static permittivity of 8.6 to 9.4 by axis.", "Only the nearest neighbours are listed, so longer bonds may be left out.", "The remaining notes are on the crystal's structure and ground state.", "r²SCAN puts Cu's and Ag's filled d levels too high, so such a compound's gap is typically 0.6 to 1.1 eV too narrow, and can close."], "structure": {"cell": {"a": 12.933, "b": 3.798, "c": 5.666, "beta": 115.86}, "sites": [["Ag", "2a", 0, 0, 0], ["Zn", "2a", 0.3326, 0, 0.3155], ["Ga", "2a", 0.6638, 0, 0.6643], ["S", "2a", 0.1777, 0, 0.4378], ["S", "2a", 0.4986, 0, 0.6981], ["S", "2a", 0.8182, 0, 0.0662]], "relaxed_in": "r²SCAN", "starting_structure": "a calculated one, made by putting other elements into a structure from the Materials Project or the Crystallography Open Database and relaxing it with the learned potential PET-OMat"}, "values": {"host_band_gap_eV": 1.93, "stable_charges": [1, 0], "transition_levels": [{"charges": "+1/0", "above_valence_band_eV": 1.9, "below_conduction_band_eV": 0.03, "kind": "shallow donor"}], "formation_energy_with_fermi_level_at_valence_band_top_eV": {"+1": -0.56, "0": 1.33, "-1": 4.02}, "formation_energy_with_fermi_level_in_mid_gap_eV": 0.4, "growth_for_these_energies": {"favours_the_defect": "most", "chemical_potentials_from_elements_at_0_K_eV": {"Zn": -1.17, "Ag": 0.0}, "in_equilibrium_with": ["the phases into which the crystal would decompose, in its place", "elemental Ag", "solid AgGaS₂ from the Materials Project", "solid ZnGa₂S₄ from the Materials Project"]}, "opposite_growth": {"chemical_potentials_from_elements_at_0_K_eV": {"Zn": -1.93, "Ag": -0.17}, "in_equilibrium_with": ["the phases into which the crystal would decompose, in its place", "solid ZnS from the Materials Project", "solid AgS₂ (structure by analogy)", "solid Ag₂S from the Materials Project"], "adds_to_formation_energy_eV": 0.59}}, "ground_state": {"method": "r²SCAN", "program": "our DFT code", "energy_above_hull_meV_per_atom": 22, "magnetic_order": "none"}, "notes_on_the_results": {"notes": ["Aligned by the mean electrostatic potential, HSE06's valence-band top lies 0.47 eV below r²SCAN's, and its conduction-band bottom 0.21 eV above r²SCAN's, whose gap is 1.25 eV with the supercell's settings. Unless it is said below, a deep level stays put while those edges move, so its depth changes by that edge's shift.", "The level (+1/0) is shallow: no deeper state of its electron was found by a search that began in PBEsol, and a hydrogen-like model with a calculated band mass of 0.2 free-electron masses binds it by roughly 0.034 eV. No negative state was found to be stable in the gap (though the crossing (+1/−1) lies only 0.36 eV inside the conduction band).", "At a charge of +1, it has 4 S at 2.34 to 2.45 Å, where Ag had 4 S at 2.55 Å.", "At a charge of −1 it or the atoms near it can rearrange, but the best such structure that was found misses being stable by 0.75 eV where it comes nearest: it has 3 S at 2.38 to 2.60 Å and 1 Ga at 2.42 Å, where Ag had 4 S at 2.55 Å (of which 1 S is now 3.43 Å away), and lies 1.1 Å off the site, and one Ga atom has moved 0.7 Å towards the defect's site.", "These energies put the crystal 22 meV per atom above its competing phases of other formulas, which is within the functional's error, so it is taken as level with them, which narrows the chemical potentials' range or fixes them.", "With the Fermi level less than 0.56 eV above the valence-band top its energy is below zero, so it would form until it had pushed the Fermi level back."], "on_the_method": {"known_error": "This sort of defect wasn't checked systematically, but donors' levels deeper than 0.1 eV were 0.4 eV from measured ones on average, and anion vacancies' 0.6 eV; formation energies were 0.5 eV off for Schottky and Frenkel pairs, nearly all in halides, and a like calculation of neutral oxygen vacancies was 0.8 eV off."}}, "run_times": {"this_property": ["Our DFT code, r²SCAN single point (6 atoms, 64 k-points): 4 s on 4 vCPUs (AMD EPYC 9R45).", "Our DFT code, HSE06 single point with band energies (6 atoms, 135 k-points, bands at 1 k-point): 69 s on 16 vCPUs (Intel Xeon).", "Our DFT code, r²SCAN single point with band energies (6 atoms, 135 k-points, bands at 4 k-points): 13 s on 4 vCPUs (Intel Xeon).", "Our DFT code, r²SCAN DFPT Γ-point phonons, permittivity and Born charges with their ground state (6 atoms, 200 k-points, 1,372-point k-mesh for the density and further k-points of its own for the field's response): 49 s on 16 vCPUs (AMD EPYC).", "pydefect, finite-size charge corrections, 17 runs: 1 to 3 s each on 4 vCPUs (AMD EPYC), summing to 36 s.", "Its runs, timed or not, include those on the perfect crystal, and any on an element, but not those behind its hull of competing phases."]}}